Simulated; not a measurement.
{"material": "amorphous Ge₂₉Si₂₁Te₂₇Se₂₃", "family": "selector and phase-change alloys", "design": {"base": "Ge", "second": "Si", "second_percent": 21, "third": "Se", "third_percent": 23, "fourth": "Te", "fourth_percent": 27}, "nominal_atomic_percent": {"Ge": 29.0, "Se": 23.0, "Si": 21.0, "Te": 27.0}, "method": "One cell of this glass, which learned potentials quenched from the melt and DFT then relaxed. One cell's values scatter about the glass's. The melts were cooled under a load, which was chosen to bring six trial glasses near their measured densities. So fast a quench leaves more disorder than a real glass has, and the composition may really crystallise or unmix. VASP then calculated the cells in r²SCAN+rVV10 at one k-point, without spin. A cell counts as relaxed if no force is over 0.15 eV/Å. A learned potential proposes how the ions follow a strain or a field, and directions in which it slides are pinned. That can leave one cell's modulus a fifth too high. The moduli are Voigt's averages, an upper bound. Neighbours are counted within 0.4 Å of the sum of their covalent radii but not across four-membered rings, and their means are over the atoms. The mean bond length averages each kind of bond's median. The formation energy is from the elements' crystals and molecules, whose runs had their own cutoff and k-meshes, with no correction. The electrons' responses are plain r²SCAN's. The spectrum is of independent electrons on a finer mesh, with the empty bands raised by HSE06's shift. Tauc's line is fitted where α is 100,000 to 400,000 per cm. The index is at 1550 nm, from that spectrum alone. The index leaves out the defects' absorption, below the Tauc gap or under 0.25 eV in r²SCAN. A nearly gapless cell's index can be a fifth from the others'.", "check_against_measurements": {"summary": "Against measurements on chalcogenide films and glasses, this method's mean error, and its root-mean-square error in a change, were: density 3% low and 4% (32 cases, and 1 with no value); Young's modulus 14% low and 20% (32 cases); index 7% high and 11% (18 cases); dielectric constant κ 4% high and 24% (8 cases, and 2 with no value); Tauc gap 22% low and 29% (27 cases). Over amorphous materials of all sorts, they were 1% high and 2% for 50 bond lengths, and 1% high and 13% for 53 coordination numbers. Between like materials the Tauc gap did no better than predicting no change. There were too few cases to judge dielectric constant κ. No formation energy or thermal conductivity was compared.", "properties": {"density": {"bar": "met", "least_change_taken_as_resolved": "10%"}, "Young's modulus": {"bar": "missed, with an error in a change of 20%, against a bar of 13% and 44% for predicting no change", "least_change_taken_as_resolved": "22%"}, "refractive index": {"bar": "missed, with an error in a change of 11%, against a bar of 3.5% and 22% for predicting no change", "least_change_taken_as_resolved": "13%"}, "mean bond length": {"bar": "missed, with an error in a change of 2.7% among films, against a bar of 2% and 22% for predicting no change", "least_change_taken_as_resolved": "4%"}, "mean coordination number": {"bar": "missed, with an error in a change of 13% (15% among films), against a bar of 10% and 69% for predicting no change", "least_change_taken_as_resolved": "17%"}}, "failed": {"Tauc gap, between like materials": "an error in a change of 29%, against a bar of 9% and 24% for predicting no change"}}, "atoms_in_the_cell": {"Ge": 29, "Se": 23, "Si": 21, "Te": 27}, "density_g_per_cm3": 4.436, "youngs_modulus_gpa": 26.909, "mean_coordination": 3.02, "mean_bond_length_angstrom": 2.496, "formation_energy_ev_per_atom": -0.051, "static_dielectric_constant": 13.389, "refractive_index": 3.447, "tauc_gap_ev": 0.823, "bulk_modulus_gpa": 20.226, "shear_modulus_gpa": 10.526, "electronic_dielectric_constant": 10.117, "hse06_gap_between_levels_at_gamma_ev": 0.729, "failures": [], "structure_from_the_learned_potential": {"cubic_cell_side_angstrom": 14.451, "positions_angstrom": {"Ge": [[4.956, 9.199, 7.468], [7.261, 7.739, 3.432], [7.244, 1.586, 14.17], [2.193, 12.512, 8.49], [8.855, 5.917, 2.483], [4.634, 13.178, 12.406], [1.271, 3.042, 4.882], [1.522, 11.019, 6.436], [7.463, 10.161, 2.8], [4.42, 13.25, 7.393], [6.534, 10.734, 0.517], [14.314, 8.107, 10.722], [8.91, 5.079, 7.405], [4.682, 14.422, 3.19], [13.845, 8.776, 13.129], [1.086, 7.588, 0.057], [2.967, 8.651, 4.226], [12.722, 6.077, 13.351], [3.587, 3.885, 4.106], [2.985, 5.091, 12.431], [11.778, 8.154, 9.62], [5.061, 11.316, 5.978], [12.989, 14.041, 9.844], [1.335, 7.367, 2.669], [1.458, 13.756, 4.948], [7.572, 2.762, 10.466], [4.905, 7.058, 4.039], [8.863, 5.244, 0.053], [8.933, 2.775, 8.451]], "Se": [[9.097, 7.311, 13.348], [12.543, 7.933, 7.283], [7.108, 8.427, 10.431], [11.304, 4.959, 6.464], [11.804, 9.687, 14.023], [7.078, 13.799, 3.562], [0.344, 2.26, 11.134], [13.639, 1.673, 0.021], [2.35, 13.481, 11.504], [8.223, 11.066, 13.281], [6.737, 4.191, 13.841], [5.536, 8.829, 13.883], [10.129, 9.913, 9.557], [4.804, 5.297, 10.626], [11.454, 1.553, 5.498], [7.295, 12.279, 9.615], [0.608, 10.903, 13.321], [13.319, 12.643, 1.639], [3.597, 2.023, 9.459], [8.841, 11.901, 5.974], [11.811, 13.208, 12.985], [2.322, 12.323, 3.004], [13.56, 5.608, 10.982]], "Si": [[6.762, 4.752, 11.551], [8.175, 6.644, 11.37], [13.038, 11.574, 14.067], [12.297, 14.299, 0.476], [11.676, 11.186, 8.474], [3.119, 11.005, 4.628], [5.465, 0.968, 12.599], [11.954, 9.973, 6.484], [1.126, 4.426, 10.812], [12.341, 2.896, 7.152], [9.909, 10.034, 5.199], [0.275, 2.802, 7.151], [2.424, 1.328, 11.295], [5.556, 11.507, 10.899], [6.26, 14.152, 8.712], [6.979, 11.791, 4.609], [6.629, 9.833, 12.16], [5.655, 1.365, 10.285], [12.317, 4.367, 2.915], [11.987, 2.803, 1.118], [10.89, 3.579, 4.609]], "Te": [[13.852, 11.32, 9.709], [14.324, 5.196, 4.277], [8.784, 1.09, 12.033], [11.387, 6.653, 2.384], [10.055, 10.301, 2.673], [2.37, 8.418, 6.795], [3.654, 10.375, 9.616], [8.413, 8.017, 5.76], [10.067, 5.914, 9.837], [7.758, 0.909, 7.045], [11.41, 2.373, 9.421], [10.439, 0.929, 1.796], [13.764, 10.884, 4.987], [4.578, 12.474, 0.472], [0.613, 1.211, 3.25], [2.446, 7.776, 12.222], [3.473, 5.797, 2.128], [10.939, 3.888, 13.504], [3.348, 2.082, 13.492], [0.387, 5.008, 0.113], [0.31, 0.356, 7.737], [5.189, 2.56, 2.54], [8.488, 3.725, 3.914], [4.887, 5.268, 5.941], [3.773, 0.709, 5.718], [10.845, 13.494, 8.351], [1.395, 4.766, 8.262]]}}, "structure_relaxed_by_dft": {"cubic_cell_side_angstrom": 14.389, "positions_angstrom": {"Ge": [[4.966, 9.182, 7.263], [7.283, 7.697, 3.375], [7.214, 1.582, 14.177], [2.043, 12.117, 8.205], [8.836, 5.943, 2.419], [4.494, 13.036, 12.436], [1.124, 3.086, 4.91], [1.487, 10.721, 6.202], [7.431, 10.133, 2.828], [4.268, 13.266, 7.38], [6.481, 10.613, 0.546], [14.385, 7.966, 10.689], [8.727, 4.943, 7.32], [4.701, 14.156, 3.248], [13.83, 8.676, 13.093], [1.198, 7.53, 0.039], [3.129, 8.713, 3.935], [12.735, 6.032, 13.346], [3.452, 3.81, 4.12], [3.149, 5.091, 12.353], [11.893, 8.081, 9.654], [4.962, 11.379, 5.889], [12.876, 14.321, 9.775], [1.411, 7.436, 2.566], [1.248, 13.703, 4.909], [7.527, 2.715, 10.499], [4.945, 6.983, 3.92], [8.81, 5.294, 0.013], [8.847, 2.671, 8.439]], "Se": [[9.169, 7.324, 13.19], [12.691, 7.94, 7.308], [7.212, 8.499, 10.309], [11.168, 4.993, 6.441], [11.794, 9.564, 14.042], [7.193, 13.784, 3.573], [0.331, 2.3, 11.193], [13.515, 1.632, 0.012], [2.238, 13.403, 11.546], [8.073, 11.084, 13.195], [6.66, 4.257, 13.763], [5.586, 8.628, 13.844], [10.659, 10.165, 9.868], [4.866, 5.358, 10.435], [11.376, 1.603, 5.506], [7.102, 12.134, 9.569], [0.615, 10.84, 13.273], [13.169, 12.584, 1.659], [3.56, 2.058, 9.562], [8.747, 11.738, 6.112], [11.754, 13.092, 12.891], [2.054, 12.345, 2.906], [13.565, 5.558, 10.968]], "Si": [[6.765, 4.786, 11.466], [8.182, 6.661, 11.248], [12.976, 11.485, 14.037], [12.164, 14.209, 0.447], [11.887, 11.283, 8.319], [3.074, 11.06, 4.445], [5.374, 0.869, 12.681], [11.959, 9.89, 6.453], [1.227, 4.408, 10.84], [12.269, 2.974, 7.142], [9.867, 9.939, 5.25], [0.271, 2.89, 7.19], [2.379, 1.306, 11.371], [5.364, 11.387, 10.876], [6.092, 14.068, 8.816], [6.983, 11.793, 4.621], [6.539, 9.747, 12.094], [5.575, 1.344, 10.391], [12.258, 4.397, 2.901], [11.908, 2.782, 1.149], [10.809, 3.618, 4.574]], "Te": [[14.139, 11.529, 9.592], [14.195, 5.259, 4.279], [8.792, 1.064, 12.065], [11.362, 6.703, 2.363], [10.032, 10.286, 2.729], [2.41, 8.23, 6.49], [3.536, 10.194, 9.456], [8.44, 7.843, 5.715], [9.963, 5.937, 9.625], [7.537, 0.838, 7.076], [11.381, 2.457, 9.441], [10.336, 0.909, 1.809], [13.652, 10.808, 4.821], [4.38, 12.156, 0.547], [0.481, 1.283, 3.241], [2.488, 7.759, 12.06], [3.439, 5.658, 2.107], [10.888, 3.899, 13.474], [3.306, 2.009, 13.59], [0.522, 4.926, 0.058], [0.402, 0.478, 7.817], [5.038, 2.399, 2.588], [8.412, 3.735, 3.819], [4.785, 5.256, 5.886], [3.631, 0.743, 5.727], [10.897, 13.528, 8.17], [1.464, 4.823, 8.283]]}}, "run_times": ["melt and quench on a learned NEP in LAMMPS, and an anneal on PET-MAD-S 1.6, 6 runs (100 atoms): 1,231 to 1,301 s each on 4 vCPUs (AMD EPYC).", "r²SCAN+rVV10 relaxation in VASP, 6 runs (100 atoms): 384 to 1,378 s each on 16 vCPUs (AMD EPYC).", "r²SCAN response to a field in VASP, 4 runs (100 atoms): 1,040 to 3,970 s each on 16 vCPUs (AMD EPYC, Intel Xeon).", "r²SCAN+rVV10 force constants in VASP, 4 runs (100 atoms): 590 to 805 s each on 16 vCPUs (AMD EPYC).", "r²SCAN+rVV10 elastic constants in VASP, 6 runs (100 atoms): 520 to 1,258 s each on 16 vCPUs (AMD EPYC, Intel Xeon).", "HSE06 levels in VASP, 4 runs (100 atoms): 132 to 255 s each on 16 vCPUs (AMD EPYC, Intel Xeon).", "r²SCAN optical spectrum in VASP, 4 runs (100 atoms): 382 to 1,170 s each on 16 vCPUs (AMD EPYC, Intel Xeon)."]}